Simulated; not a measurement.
{"formula": "AuAl5S8", "space_group": "F-43m", "property": "electronic permittivity and Born charges", "method": {"name": "HSE06 perturbation theory, with the ions held, on the structure from r²SCAN", "program": "dft", "known_error": "In our tests of HSE06 on 19 crystals without moments, the electronic permittivity was typically 2% from the measured one, and at worst 35% too low."}, "notes": ["The indices and the reflectance, at normal incidence, hold well below the gap and above the vibrations, and the polarisability is by Clausius and Mossotti's relation.", "Tensors have x along a and y in the plane of a and b, and a Born tensor is that of the atom at its site's listed position, with a row for each direction of the field. An element's sites are numbered in the structure's order.", "The structure's stability wasn't tested in HSE06.", "The values leave out spin–orbit coupling.", "The remaining notes are on the crystal's structure and ground state.", "The gap in r²SCAN is typically 20 to 30% too narrow, by our tests."], "structure": {"cell": {"a": 10.101}, "sites": [["Au", "4a", 0, 0, 0], ["Al", "4c", 0.25, 0.25, 0.25], ["Al", "16e", 0.6311, 0.6311, 0.6311], ["S", "16e", 0.3832, 0.3832, 0.3832], ["S", "16e", 0.8633, 0.8633, 0.8633]], "relaxed_in": "r²SCAN", "starting_structure": "a guess, made by putting other elements into another crystal's structure, and relaxing or resizing it with learned potentials"}, "values": {"electronic_permittivity": 6.25, "refractive_index": 2.5, "principal_refractive_indices": [2.5, 2.5, 2.5], "birefringence": 0.0, "reflectance_below_the_gap": 0.184, "electronic_polarisability_Å3_per_formula_unit": 39.1, "electronic_permittivity_tensor": [[6.25, 0, 0], [0, 6.25, 0], [0, 0, 6.25]], "born_charges_e": [{"site": "Au", "mean": 0.61}, {"site": "Al1", "mean": 3.17}, {"site": "Al2", "mean": 3.16, "tensor": [[3.16, 0.24, 0.24], [0.24, 3.16, 0.24], [0.24, 0.24, 3.16]]}, {"site": "S1", "mean": -2.19, "tensor": [[-2.19, -0.37, -0.37], [-0.37, -2.19, -0.37], [-0.37, -0.37, -2.19]]}, {"site": "S2", "mean": -1.92}]}, "ground_state": {"method": "r²SCAN", "program": "dft", "energy_above_hull_meV_per_atom": 51, "magnetic_order": "none"}, "run_times": {"this_property": ["HSE06 single point (14 atoms, 16 k-points): 13 s on 16 vCPUs (Intel Xeon).", "HSE06 DFPT permittivity and Born charges with their ground state (14 atoms, 16 k-points, 32-point k-mesh for the field's response in a reduced basis, 384-point k-mesh for the sum of the electric susceptibility, 2×2×2 k-mesh for the exact exchange in that response): 14 min on 16 vCPUs (Intel Xeon).", "Together these used 3.7 vCPU-hours."]}}